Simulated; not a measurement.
{"fragment": "Al(CH3)F", "formula": "AlCH3F", "face": "Mo(110)", "about": "Part of a network of reactions for the thermal atomic layer deposition of Mo on itself. The slab was cut from the crystal at rev-vdW-DF2's lattice (a = 3.149 Å), and is 6.7 Å thick, with its lowest 50% of atoms held. In rev-vdW-DF2's tests of this slab with Cl, CO and an adatom, a finer k-mesh than the energies' moved an energy of adsorption by up to 0.03 eV (1.5%), a wider cell (where the site was the same) by 0.02 eV (0.8%), and more held layers by 0.02 eV (0.9%), where the percentages are of those energies' mean size. ", "method": "Plane-wave PAW DFT. rev-vdW-DF2 made the structures and vibrations, from starts that learned potentials proposed, and r²SCAN+rVV10, optB88-vdW and RPBE are single points on those structures. optB88-vdW is close kin to rev-vdW-DF2, so their agreement shows little, and RPBE has no dispersion, so it binds large fragments too weakly. A star marks what is adsorbed. Each fragment is alone in its cell on a clean face, where a film that grows is crowded and rough. Energies are electronic, with no zero-point energy unless they say so. The slab is Mo64, with its lowest 32 atoms held, in a cell of 1.12 nm² by 25 Å, with a dipole correction. Its k-mesh is 2×2 shifted for structures and 3×3 for energies, which are extrapolated from a Gaussian smearing of 0.2 eV. Each energy had a search for lower electronic states. rev-vdW-DF2's also tested for a magnet, and the other methods have spin only where it found one. Free molecules and solids were relaxed in rev-vdW-DF2 too, in cells and meshes of their own, and each method has one cutoff for them and the slab. Atoms count as bonded within 1.22 times the sum of their covalent radii plus 0.1 Å, and hollows of different stacking aren't told apart. Wavenumbers are with the slab held still, so by the reduced mass the stretch of a bond to one of its atoms is too low, by up to about half where that atom is much the lighter.", "search": "The learned potential PET-MAD relaxed 112 starts, which were made by docking it at random sites. It then tried 64 changes to the lowest. Another learned potential relaxed 144 more starts. DFT relaxed 5 of the proposed structures.", "known_errors": ["Against 9 binding energies of H, O and small molecules on Ru, Rh and Ir, derived from measurements, the mean absolute error was 0.33 eV (29% of the mean size) in rev-vdW-DF2, 0.49 (43%) in r²SCAN+rVV10, 0.33 (29%) in optB88-vdW and 0.29 (25%) in RPBE. In rev-vdW-DF2, all of them were too strong. RPBE's error is mostly that of NH₃ and two alkanes, which it binds too weakly or not at all. In rev-vdW-DF2, 7 differences between them of over 0.2 eV (0.61 on average) were 25% off, and 100% had the right sign. So rev-vdW-DF2 missed our pass mark (0.2 eV and 25%, with differences under 50% off and 85% right in sign). Trends between faces are barely tested. No measured case had a halogen, a precursor or a large ligand, or was on Mo or a compound.", "In all 26 whole reactions that were checked against tabulated enthalpies (of metal halides, carbonyls and RuO₄), all four methods put the way from the gaseous precursor to the film too far uphill, by a mean 1.6 to 1.9 eV a molecule (47% to 57% of the mean size). Their spread doesn't show this error, and how it's shared among the steps is unknown.", "A random 75 early fragments were searched again, about three times as hard and from another seed. In rev-vdW-DF2 that found a state over 0.1 eV lower (3% of a mean formation energy) in 6 of them, by at most 0.8 eV. The larger ones among them had had about 50 to 65 starts on PET-MAD, where later ones have 112."], "first_starts_that_became_something_else_on_PET-MAD": {"AlF* + CH3*": 16}, "formation_energy_eV": {"reaction": "Al(solid) + CH4(g) + HF(g) → Al(CH3)F* + H2(g)", "rev-vdW-DF2": -2.08, "r²SCAN+rVV10": -2.21, "optB88-vdW": -2.29, "RPBE": -1.49, "range": "0.80 eV, 40% of their mean size (0.21 eV without RPBE)", "signs": "agree"}, "in_rev-vdW-DF2": {"bonded": "Al to 4 Mo; F to 1 Mo", "bonds_to_the_slab_Å": {"Al1–Mo(s)": [2.65, 2.86, 3.17, 3.19], "F6–Mo(s)": [2.24]}, "own_bonds_Å": {"Al1–C2": 1.96, "C2–H3": 1.1, "C2–H4": 1.1, "C2–H5": 1.1, "Al1–F6": 1.78}, "bader_charge_e": 0.02, "bader_charges_e": {"Al1": 1.58, "C2": -0.71, "H3": 0.01, "H4": 0.01, "H5": 0.01, "F6": -0.87}, "work_function_eV": {"clean": 4.84, "with_it": 4.8}, "d_band_centre_of_the_bonded_atoms_when_clean_eV": -0.21, "largest_move_of_a_slab_atom_Å": 0.08, "wavenumbers_cm-1": "22 71 75 87 109 114 206 289 539 608 637 663 1157 1389 1397 2933 3008 3029", "poses_and_their_eV_above_it_on_the_structures_mesh": [["Al to 4 Mo; F to 1 Mo", 0.0], ["Al to 4 Mo; C to 1 Mo", 0.07]], "structure_Å": "Al1 0.00 0.00 2.28; C2 -0.38 -0.56 4.11; H3 0.56 -0.78 4.65; H4 -1.01 -1.47 4.13; H5 -0.91 0.23 4.66; F6 1.01 1.47 2.32; Mo(s) -0.80 -1.11 0.01; Mo(s) -1.72 1.44 0.01; Mo(s) 1.91 -1.12 0.01; Mo(s) 1.04 1.50 0.08"}, "doubts": ["Some of these results are doubtful; see the notes after them."], "notes_on_the_results": {"doubts": ["In DFT 1 of its 5 starts didn't stay whole, and the lowest of those became AlF* + CH3*, so this minimum may be a high and short-lived one, whose energy is no guide to how strongly the face binds it."]}, "run_times": ["a search for a fragment's poses with the learned potential PET-MAD (70 atoms): 589 s on 16 vCPUs (Intel Xeon).", "relaxations with a learned potential, and not DFT (70 atoms): 27 s on one shared H100.", "rev-vdW-DF2 relaxation of a slab, 6 runs (64 to 70 atoms): 29 to 553 s each on 16 vCPUs (AMD EPYC, Intel Xeon).", "rev-vdW-DF2 single point on a slab, with a search for lower electronic states, 4 runs (64 to 70 atoms): 20 to 356 s each on 16 vCPUs (AMD EPYC).", "r²SCAN+rVV10 single point on a slab, with a search for lower electronic states, 2 runs (64 to 70 atoms): 166 to 186 s each on 16 vCPUs (AMD EPYC).", "optB88-vdW single point on a slab, with a search for lower electronic states, 2 runs (64 to 70 atoms): 41 to 65 s each on 16 vCPUs (AMD EPYC).", "RPBE single point on a slab, with a search for lower electronic states, 2 runs (64 to 70 atoms): 45 to 144 s each on 16 vCPUs (AMD EPYC, Intel Xeon).", "rev-vdW-DF2 force constants of an adsorbate by finite differences in the DFT code (70 atoms): 483 s on 16 vCPUs (AMD EPYC)."]}